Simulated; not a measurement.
{"formula": "NpO3F2", "space_group": "C2/m", "property": "band gap", "method": {"name": "HSE06, without phonons or spin–orbit coupling, but for the values that name the coupling", "program": "dft", "known_error": "In our three tests on gaps that end in an empty f level, HSE06 without spin–orbit coupling lay 0 to 1.1 eV above the measured optical gap."}, "notes": ["The change that spin–orbit coupling makes to the gap is from HSE06 made self-consistent with it.", "Coordinates of k are in the reciprocal axes of the conventional cell."], "structure": {"cell": {"a": 14.846, "b": 4.479, "c": 5.976, "beta": 92.9}, "sites": [["Np", "4i", 0.1474, 0, 0.2385], ["O", "4i", 0.0087, 0, 0.1108], ["O", "4i", 0.1007, 0, 0.4988], ["O", "4i", 0.1848, 0, 0.9664], ["F", "4i", 0.2773, 0, 0.3767], ["F", "4i", 0.3676, 0, 0.7929]], "relaxed_in": "r²SCAN+rVV10", "starting_structure": "a calculated one from the Alexandria database"}, "values": {"band_gap_eV": 2.17, "gap_type": "direct", "valence_top_at": "zone-boundary point k = (0.5, 0.5, 0)", "conduction_bottom_at": "zone-boundary point k = (0.5, 0.5, 0)", "least_direct_gap_eV": 2.17, "band_gap_with_spin_orbit_eV": 1.77, "gap_type_with_spin_orbit": "indirect, but nearly direct", "least_direct_gap_with_spin_orbit_eV": 1.79}, "ground_state": {"method": "r²SCAN+rVV10", "program": "dft", "energy_above_hull_meV_per_atom": 210, "band_gap_eV": 0.9, "band_gap_with_spin_orbit_eV": 0.66, "magnetic_order": "none"}, "notes_on_the_results": {"notes": ["The conduction bands are as low at the zone-boundary point k = (0.5, 0.5, −0.5), to within 0.01 eV.", "The remaining notes are on the crystal's structure and ground state.", "The crystal's relaxation began in space group P-1 with 12 atoms in the primitive cell, and ended within 0.03 Å of the higher symmetry of space group C2/m."]}, "run_times": {"this_property": ["HSE06 single point with band energies, 2 runs (12 atoms): 38 s (24 k-points, bands at 1 k-point) and 3.8 min (90 k-points, bands at 6 k-points) on 16 vCPUs (Intel Xeon).", "HSE06+SOC single point with band energies (12 atoms, 24 k-points, bands at 1 k-point): 5.0 min on 16 vCPUs (Intel Xeon).", "Together these used 2.5 vCPU-hours."]}}